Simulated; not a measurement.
{"formula": "CuBr", "space_group": "P6_3/mmc", "property": "band gap under pressure", "method": {"name": "r²SCAN, from cells of slightly less and more volume with the shape and atoms relaxed, at 0 K", "program": "dft", "known_error": "In our tests of r²SCAN on nine mostly stiff crystals without moments, the gap's dE/d ln V was on average 1.0 eV from the measured one and its dE/dP 7 meV per GPa, though a soft crystal's error per GPa can be many times that."}, "notes": ["The remaining notes are on the crystal's structure and ground state.", "Another structure of this formula, one from Alexandria in space group I4/m, lies 85 meV per atom below the crystal.", "r²SCAN binds monovalent Cu in halides too weakly against divalent Cu and the metal, by 0.3 to 0.5 eV for each Cu atom in our tests against measurement. So it makes the real CuCl, CuBr and CuI unstable, and halides with less Cu too stable.", "r²SCAN puts Cu's and Ag's filled d levels too high, so such a compound's gap is typically 1 to 2 eV too narrow, and can close."], "caution": "Some of these results are doubtful; see the notes after them.", "structure": {"cell": {"a": 4.109, "c": 6.091}, "sites": [["Cu", "2b", 0, 0, 0.25], ["Br", "2c", "1/3", "2/3", 0.25]], "relaxed_in": "r²SCAN", "starting_structure": "a calculated one from the Materials Project"}, "values": {"gap_slope_with_pressure_meV_per_GPa": 27.2, "gap_slope_with_log_volume_eV": -0.6, "least_direct_gap_slope_with_log_volume_eV": -0.6, "hydrostatic_bulk_modulus_GPa": 21.9}, "measured": ["Measured on CuBr (F-43m): bulk modulus 38.7 GPa."], "ground_state": {"method": "r²SCAN", "program": "dft", "energy_above_hull_meV_per_atom": 91, "band_gap_eV": 0.83, "magnetic_order": "none"}, "notes_on_the_results": {"notes": ["With 2% less and more volume (steps of 0.02 in ln V), and the shape and atoms relaxed, the pressure changes by +0.48 and −0.40 GPa, which is a bulk modulus of 21.9 GPa. Each 1% of volume changes a by 0.04% and c by 0.91%.", "The r²SCAN gap changes by +13 meV when squeezed and by −11 meV when stretched, so dE/d ln V is −0.60 eV and dE/dP is 27.2 meV per GPa.", "The gap stays direct, so the least direct gap has nearly the same slope.", "Its elastic constants didn't settle whether the structure is mechanically stable, and these results are for it with its symmetry kept.", "A slope of under 1 eV in the volume is within the method's error, so even its sign is unsure.", "The remaining notes are on the crystal's structure and ground state.", "Another structure of this formula, a measured one (COD 9013929) in space group F-43m, lies 43 meV per atom below the crystal."]}, "run_times": {"this_property": ["r²SCAN relaxation in a fixed cell, 5 runs (4 atoms, 486 k-points, 1 step): 7 to 9 s each on 4 vCPUs (Intel Xeon), summing to 39 s.", "r²SCAN single point with band energies, 3 runs (4 atoms, bands at 48 k-points): from 7 s (320 k-points) to 9 s (384 k-points) on 4 vCPUs (Intel Xeon), summing to 23 s.", "Together these used 4.1 vCPU-minutes."]}}